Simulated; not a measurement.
{"formula": "Mg5Au6Sn", "space_group": "Cmmm", "property": "electric field gradients and quadrupole couplings", "method": {"name": "r²SCAN", "program": "dft", "known_error": "These runs use's own PAW data, which differ from the ground state's."}, "notes": ["The gradients are for atoms at rest. Vzz is the tensor's principal value of largest size. A coupling is the size of eQVzz/h, for the isotope's tabulated quadrupole moment Q (Stone, IAEA, INDC(NDS)-0833, 2021). A site's number counts its element's sites in the structure's order.", "Spin–orbit coupling is left out, which can move the gradients at and beside Au and Sn. In our tests it moved some heavy elements' by next to nothing, and Bi's in Bi₂Se₃ by over half."], "caution": "Some of these results are doubtful; see the notes after them.", "structure": {"cell": {"a": 4.627, "b": 13.988, "c": 6.708}, "sites": [["Mg", "2a", 0, 0, 0], ["Mg", "4i", 0, 0.3328, 0], ["Mg", "4j", 0, 0.3349, 0.5], ["Au", "4l", 0, 0.5, 0.2314], ["Au", "8n", 0, 0.1736, 0.2462], ["Sn", "2d", 0, 0, 0.5]], "relaxed_in": "r²SCAN", "starting_structure": "a calculated one from the Alexandria database"}, "values": {"sites": {"Mg1": {"Vzz_1e21_V_per_m2": -1.02, "asymmetry": 0.58, "isotope": "25Mg", "quadrupole_coupling_size_MHz": 4.89, "highest_NQR_line_MHz": 1.39}, "Mg2": {"Vzz_1e21_V_per_m2": 0.27, "asymmetry": 0.83, "isotope": "25Mg", "quadrupole_coupling_size_MHz": 1.28, "highest_NQR_line_MHz": 0.348}, "Mg3": {"Vzz_1e21_V_per_m2": -0.4, "asymmetry": 0.13, "isotope": "25Mg", "quadrupole_coupling_size_MHz": 1.94, "highest_NQR_line_MHz": 0.58}, "Au1": {"Vzz_1e21_V_per_m2": -3.11, "asymmetry": 0.88, "Vzz_axis": "along c (towards a neighbouring Au)", "isotope": "197Au", "quadrupole_coupling_size_MHz": 41.1, "highest_NQR_line_MHz": 23.1}, "Au2": {"Vzz_1e21_V_per_m2": 2.11, "asymmetry": 0.23, "Vzz_axis": "along c", "isotope": "197Au", "quadrupole_coupling_size_MHz": 27.9, "highest_NQR_line_MHz": 14.1}, "Sn": {"Vzz_1e21_V_per_m2": 2.48, "asymmetry": 0.8}}}, "ground_state": {"method": "r²SCAN", "program": "dft", "energy_above_hull_meV_per_atom": 36, "magnetic_order": "none"}, "notes_on_the_results": {"notes": ["At Au1, a coarser mesh of k-points changes the gradient by 8%.", "At Au2, a coarser mesh of k-points changes the gradient by 13%.", "By Löwdin's projections in the DFT code, Au1's d orbitals hold 9.79 electrons, and dxy + dx²−y² − (dxz + dyz)/2 − dz² is +0.01, with z along the axis of Vzz; Au2's d orbitals hold 9.81 electrons, and dxy + dx²−y² − (dxz + dyz)/2 − dz² is 0.00, with z along the axis of Vzz. These counts move charge from anions to cations, so they compare only between sites with like neighbours, and to about 0.03 electron. A positive imbalance makes Vzz more positive, but uneven p orbitals, which aren't counted, often outweigh it.", "The gradient at Au1 and Au2 is less sure than the known error says. Those of linear gold(I) were 11 to 38% too small, and those of square-planar gold(III) up to 1.9 mm/s off, most of all where the measured one is near zero.", "At Mg1, Mg2, Mg3 and Sn, a coarser mesh of k-points may change the gradient by up to a quarter, or by 0.04 × 10²¹ V/m² where it is small.", "Where the asymmetry is near 1, Vzz's sign and axis say little."]}, "run_times": {"this_property": ["r²SCAN single point with electric field gradients (12 atoms, 900 k-points): 89 s on 4 vCPUs (Intel Xeon).", "r²SCAN single point with electric field gradients on a coarser k-mesh as a check (12 atoms, 432 k-points): 56 s on 4 vCPUs (Intel Xeon).", "r²SCAN single point (12 atoms, 432 k-points): 23 s on 16 vCPUs (Intel Xeon).", "Together these used 16 vCPU-minutes."]}}